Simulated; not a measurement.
{"material": "amorphous SiO₂/largely crystalline HfO₂ with an oxide layer of 75% Ba and 25% B", "family": "dipole layers between amorphous silica and largely crystalline hafnia", "design": {"dopant": "B", "codopant": "Ba", "share": 75}, "added_cations_1e14_per_cm2": {"B": 1.81, "Ba": 5.44}, "method": "Learned potentials made this structure. NEP89 quenched the two films, and PET-MAD relaxed them, and then, with every mass set to 25 u, melted the middle of the stack at 5000 K, held it at 3200 K for 4.5 ps, cooled it to 1400 K in 9 ps and then to 100 K, and relaxed it. r²SCAN at 500 eV (PAW, Γ point, dipole correction) then relaxed it for up to 12 steps, towards 0.12 eV/Å. Atoms tagged 0 stayed where the potentials put them, and those tagged 2 moved as one body. The undoped stacks' and crystalline oxides' values were calculated beforehand in the DFT code, with the same PAW files. A threshold shift is the vacuum step of a blank, which is the same stack with a layer of HfO₂, less this stack's.", "check_against_measurements": "This method missed its check: for six elements, differences between mean shifts were 0.32 V off, where 0.25 was allowed and predicting no change gives 0.44. That supports a large change's direction, and not its size. The other quantities are unchecked. No measured shift was compared for B. No measured shift was compared for Ba.", "limits": "There is no silicon channel, gate metal or fixed charge, and the layer was put at the interface by hand. The potentials have no explicit long-range electrostatics. PET-MAD's energies favour large dipoles more than r²SCAN's do, so it probably exaggerates differences between layers. The slab's free faces can set its gap. The melt's height is fixed by an assumed volume for each oxide, which the added thickness mostly repeats.", "note": "This is one small glass. Its step scatters from glass to glass by 0.6 to 1.2 V, depending on the layer, so only the mean of many is a prediction. A state's shares are as the DFT code divides it among the atoms, and another division would give other shares.", "zero_of_the_shifts": "The blank only adds HfO₂ to HfO₂, which should shift nothing, yet its vacuum step lies 0.26 ± 0.05 V from that of the stack with no layer, for an unknown cause. So the zero of these shifts is unsure by about that much, and those from the blank were mostly more negative than the measured ones.", "threshold_shift_of_all_cells_V": {"mean": -1.201, "standard_error": 0.093, "cells": 127, "mean_from_the_stack_with_no_layer": -0.94}, "r2SCAN": {"vacuum_step_hafnia_less_silica_eV": 0.328, "slab_gap_eV": 2.805, "highest_filled_state_shares": {"O": 0.95, "Si": 0.0, "Hf": 0.03, "B": 0.01, "Ba": 0.02}, "lowest_empty_state_shares": {"O": 0.58, "Si": 0.41, "Hf": 0.0, "B": 0.0, "Ba": 0.02}, "threshold_shift_V": -1.946, "largest_force_left_eV_per_angstrom": 0.976, "dopants": {"B": {"effective_coordination_number": 2.93, "oxygen_bond_angstrom": 1.373, "share_of_its_oxygens_on_Si": 0.17, "share_of_its_oxygens_on_Hf": 0.67}, "Ba": {"effective_coordination_number": 5.29, "oxygen_bond_angstrom": 2.671, "share_of_its_oxygens_on_Si": 0.58, "share_of_its_oxygens_on_Hf": 0.42}}, "Si_O_Si_bridges": 44, "oxygens_on_one_Si": 8, "O_O_bonds": 0}, "structure_from_the_learned_potentials": {"cell_angstrom": [10.5, 10.5, 29.0], "elements": "O O O O Si O Si O O O O O Si O O Si Si Si O Si Si O O O Si O Si O O Si O O O Si O O O O O Si Si O O Si O O O O O Si Si O O O O O O Si Si O Si O O O Si Si O O Si O O Si O O Hf Hf O O O O O O O O O Hf Hf O Hf O Hf Hf Hf Hf O O Hf O Hf O O O O O O O O Hf Hf O Hf Hf Hf O O O Hf O O O O O O Hf O Hf O O O O O O Hf Hf O O O Hf O O O O Hf Hf B O O O Ba Ba O O Ba O O Ba O B Ba Ba O", "tags": "10110000110111101011100100001110110111110001000101110100000011100101001011211212112221121211122221221211121222221122222121121111121221211112221211111111111111111", "positions_angstrom": [[4.36, 6.452, 10.573], [8.443, 6.073, 7.642], [7.806, 1.324, 13.918], [6.91, 6.929, 11.34], [9.724, 2.888, 8.123], [2.887, 0.908, 7.827], [4.263, 3.494, 6.795], [10.034, 6.24, 5.632], [3.307, 8.784, 9.738], [2.651, 9.69, 12.209], [4.219, 4.968, 6.128], [9.615, 6.386, 10.134], [3.877, 1.558, 8.833], [7.326, 6.808, 14.474], [0.571, 4.524, 11.422], [7.697, 0.242, 5.653], [0.787, 3.078, 12.237], [8.454, 5.959, 6.008], [5.112, 10.233, 11.161], [0.485, 6.148, 11.042], [5.746, 6.592, 14.579], [3.634, 6.554, 7.99], [2.22, 6.694, 5.826], [0.259, 9.883, 9.957], [1.938, 1.7, 6.741], [7.77, 4.581, 5.418], [6.352, 8.117, 5.912], [4.83, 7.526, 5.768], [7.66, 4.449, 9.645], [6.038, 0.551, 10.124], [8.09, 3.256, 12.024], [3.028, 2.708, 6.039], [8.909, 8.652, 8.625], [8.853, 5.423, 9.067], [8.655, 2.882, 6.935], [9.383, 1.746, 9.266], [5.366, 5.65, 15.829], [0.407, 7.082, 12.298], [2.183, 3.208, 12.966], [10.182, 0.891, 10.419], [7.491, 9.409, 8.296], [9.236, 10.458, 5.209], [0.541, 7.594, 7.726], [3.482, 10.018, 10.948], [6.641, 9.567, 5.18], [3.904, 3.24, 8.387], [10.012, 4.357, 8.758], [7.176, 9.987, 9.768], [6.643, 8.289, 7.495], [3.285, 7.159, 9.538], [8.704, 1.936, 12.783], [6.461, 2.051, 10.557], [7.672, 0.173, 7.287], [5.751, 4.418, 11.306], [0.144, 10.117, 7.494], [0.609, 8.67, 5.325], [5.844, 3.1, 6.624], [0.024, 8.908, 8.574], [0.727, 7.261, 6.126], [7.322, 1.73, 5.1], [7.042, 3.544, 10.843], [10.12, 2.628, 13.292], [1.862, 6.442, 10.07], [1.306, 0.767, 5.569], [0.179, 10.134, 5.864], [5.636, 6.086, 11.602], [0.671, 2.4, 7.542], [9.127, 0.735, 11.693], [3.73, 6.478, 6.392], [7.495, 7.1, 5.366], [5.31, 0.867, 8.691], [7.357, 3.101, 6.007], [7.594, 7.895, 18.728], [4.413, 3.862, 18.167], [7.402, 7.274, 23.471], [0.929, 3.87, 19.75], [10.167, 3.672, 18.221], [8.55, 2.024, 23.899], [7.202, 2.44, 19.31], [8.876, 3.776, 22.086], [5.144, 0.107, 18.159], [10.233, 8.95, 20.196], [3.3, 5.521, 23.897], [0.902, 3.772, 21.894], [0.863, 9.024, 23.852], [1.271, 0.4, 19.663], [7.148, 0.867, 15.844], [8.551, 9.022, 23.9], [5.801, 3.867, 19.69], [6.151, 3.776, 21.887], [3.741, 9.055, 18.28], [3.876, 1.819, 17.759], [1.012, 7.291, 19.742], [7.402, 3.774, 23.473], [3.306, 9.028, 23.896], [6.11, 9.026, 23.841], [4.742, 9.026, 22.366], [2.19, 2.311, 19.328], [9.994, 9.025, 22.377], [3.305, 2.025, 23.895], [10.328, 7.516, 18.01], [3.621, 3.774, 22.078], [2.598, 0.208, 18.147], [10.352, 5.617, 20.319], [2.121, 5.427, 19.1], [3.626, 7.275, 22.086], [2.853, 2.155, 16.198], [4.741, 2.026, 22.366], [7.405, 0.273, 23.473], [0.861, 2.026, 23.854], [9.993, 2.025, 22.378], [2.155, 3.773, 23.476], [6.177, 0.45, 19.806], [2.313, 8.899, 19.827], [8.874, 7.278, 22.081], [6.105, 5.525, 23.843], [2.155, 7.274, 23.477], [6.152, 7.273, 21.885], [0.904, 7.277, 21.892], [4.816, 5.546, 20.351], [3.625, 0.277, 22.079], [6.986, 5.327, 19.047], [4.712, 7.204, 18.209], [2.16, 0.274, 23.478], [4.886, 7.977, 14.517], [6.08, 7.091, 19.707], [8.584, 2.127, 16.632], [10.276, 2.022, 20.291], [4.871, 1.978, 20.23], [0.858, 5.529, 23.845], [5.618, 1.988, 16.467], [8.548, 5.527, 23.896], [4.739, 5.524, 22.368], [3.491, 5.617, 17.561], [6.109, 2.027, 23.84], [8.062, 0.138, 19.36], [10.388, 0.39, 18.222], [9.013, 1.987, 18.556], [2.113, 7.491, 17.542], [8.878, 0.274, 22.087], [0.904, 0.273, 21.897], [6.153, 0.274, 21.887], [9.021, 9.227, 18.329], [9.989, 5.528, 22.372], [0.819, 7.441, 16.977], [5.847, 10.035, 15.056], [2.59, 5.063, 15.981], [3.881, 9.193, 16.218], [0.714, 3.185, 15.845], [2.255, 7.873, 14.097], [3.288, 1.15, 10.291], [0.781, 1.948, 11.025], [3.19, 4.037, 10.776], [0.411, 7.314, 15.735], [8.196, 9.834, 16.64], [8.461, 8.26, 12.735], [5.163, 9.038, 20.166], [4.905, 9.135, 15.333], [8.19, 5.952, 16.918], [4.377, 3.445, 14.717], [5.066, 5.947, 13.139]]}, "structure_after_r2SCAN": {"cell_angstrom": [10.5, 10.5, 29.0], "elements": "O O O O Si O Si O O O O O Si O O Si Si Si O Si Si O O O Si O Si O O Si O O O Si O O O O O Si Si O O Si O O O O O Si Si O O O O O O Si Si O Si O O O Si Si O O Si O O Si O O Hf Hf O O O O O O O O O Hf Hf O Hf O Hf Hf Hf Hf O O Hf O Hf O O O O O O O O Hf Hf O Hf Hf Hf O O O Hf O O O O O O Hf O Hf O O O O O O Hf Hf O O O Hf O O O O Hf Hf B O O O Ba Ba O O Ba O O Ba O B Ba Ba O", "tags": "10110000110111101011100100001110110111110001000101110100000011100101001011211212112221121211122221221211121222221122222121121111121221211112221211111111111111111", "positions_angstrom": [[4.602, 6.591, 10.456], [8.443, 6.073, 7.642], [7.854, 1.653, 13.83], [7.153, 7.079, 11.473], [9.724, 2.888, 8.123], [2.887, 0.908, 7.827], [4.263, 3.494, 6.795], [10.034, 6.24, 5.632], [3.423, 8.872, 9.688], [2.676, 9.726, 12.152], [4.219, 4.968, 6.128], [9.758, 6.426, 10.066], [3.872, 1.571, 8.838], [7.251, 6.695, 14.671], [0.734, 4.575, 11.333], [7.697, 0.242, 5.653], [0.928, 3.095, 12.084], [8.454, 5.959, 6.008], [5.172, 10.342, 11.171], [0.595, 6.197, 11.02], [5.678, 6.972, 14.518], [3.634, 6.554, 7.99], [2.22, 6.694, 5.826], [0.272, 9.883, 9.934], [1.938, 1.7, 6.741], [7.77, 4.581, 5.418], [6.352, 8.117, 5.912], [4.83, 7.526, 5.768], [7.634, 4.573, 9.602], [6.091, 0.659, 10.132], [8.315, 3.37, 11.839], [3.028, 2.708, 6.039], [8.907, 8.652, 8.596], [8.9, 5.473, 9.071], [8.655, 2.882, 6.935], [9.364, 1.727, 9.226], [4.7, 6.288, 15.616], [0.51, 7.097, 12.292], [2.358, 3.182, 12.75], [10.201, 0.898, 10.378], [7.491, 9.409, 8.296], [9.236, 10.458, 5.209], [0.541, 7.594, 7.726], [3.559, 10.076, 10.939], [6.641, 9.567, 5.18], [3.904, 3.24, 8.387], [10.012, 4.357, 8.758], [7.208, 10.085, 9.733], [6.643, 8.289, 7.495], [3.411, 7.248, 9.529], [8.828, 2.066, 12.686], [6.441, 2.197, 10.576], [7.672, 0.173, 7.287], [5.916, 4.603, 11.464], [0.144, 10.117, 7.494], [0.609, 8.67, 5.325], [5.844, 3.1, 6.624], [0.024, 8.908, 8.574], [0.727, 7.261, 6.126], [7.322, 1.73, 5.1], [7.105, 3.674, 10.846], [10.283, 2.675, 13.173], [2.019, 6.525, 10.11], [1.306, 0.767, 5.569], [0.179, 10.134, 5.864], [5.811, 6.316, 11.606], [0.671, 2.4, 7.542], [9.184, 0.786, 11.677], [3.73, 6.478, 6.392], [7.495, 7.1, 5.366], [5.334, 0.948, 8.701], [7.357, 3.101, 6.007], [7.568, 8.265, 18.501], [4.187, 4.358, 17.892], [7.256, 7.752, 23.17], [0.795, 4.354, 19.461], [9.98, 4.145, 17.981], [8.404, 2.503, 23.598], [7.066, 2.896, 19.172], [8.73, 4.254, 21.785], [5.07, 0.536, 17.805], [10.106, 9.468, 19.875], [3.153, 5.999, 23.596], [0.756, 4.25, 21.592], [0.717, 9.502, 23.551], [1.11, 0.809, 19.347], [7.006, 1.306, 15.687], [8.405, 9.501, 23.598], [5.607, 4.331, 19.399], [6.004, 4.255, 21.586], [3.654, 9.488, 17.878], [3.779, 2.273, 17.55], [0.856, 7.743, 19.496], [7.256, 4.252, 23.172], [3.159, 9.506, 23.595], [5.963, 9.504, 23.54], [4.595, 9.505, 22.065], [2.001, 2.804, 18.93], [9.847, 9.503, 22.076], [3.158, 2.503, 23.594], [10.334, 8.065, 17.643], [3.475, 4.252, 21.777], [2.506, 0.648, 17.898], [10.142, 6.088, 19.996], [1.92, 5.992, 18.81], [3.48, 7.753, 21.785], [2.881, 2.439, 15.893], [4.595, 2.504, 22.065], [7.259, 0.751, 23.172], [0.714, 2.504, 23.553], [9.847, 2.504, 22.077], [2.009, 4.251, 23.175], [6.026, 0.903, 19.516], [2.185, 9.256, 19.414], [8.728, 7.756, 21.78], [5.958, 6.003, 23.542], [2.009, 7.752, 23.176], [6.006, 7.751, 21.584], [0.758, 7.755, 21.591], [4.677, 6.016, 20.062], [3.478, 0.755, 21.778], [6.807, 5.754, 18.755], [4.545, 7.643, 17.971], [2.013, 0.752, 23.177], [5.34, 8.537, 14.241], [5.938, 7.55, 19.406], [8.437, 2.546, 16.46], [10.163, 2.473, 20.0], [4.677, 2.417, 19.877], [0.711, 6.007, 23.544], [5.604, 2.577, 16.381], [8.401, 6.005, 23.595], [4.592, 6.002, 22.067], [3.28, 6.068, 17.168], [5.963, 2.505, 23.539], [7.897, 0.575, 18.998], [10.252, 0.854, 17.896], [8.837, 2.428, 18.385], [2.066, 7.96, 16.879], [8.731, 0.752, 21.786], [0.757, 0.752, 21.596], [6.006, 0.752, 21.585], [8.876, 9.654, 18.003], [9.843, 6.006, 22.071], [0.719, 8.041, 16.524], [5.559, 10.84, 14.64], [2.183, 5.308, 15.776], [3.913, 9.536, 15.824], [0.606, 3.183, 15.756], [2.446, 7.924, 14.043], [3.304, 1.178, 10.29], [0.824, 1.979, 10.874], [3.408, 4.191, 10.756], [0.191, 8.064, 15.298], [7.99, 10.177, 16.305], [8.753, 8.274, 13.292], [5.043, 9.512, 19.852], [4.939, 9.695, 14.951], [8.475, 6.08, 17.011], [4.356, 3.775, 14.536], [5.04, 6.334, 13.053]]}, "run_times": ["melt and quench of 2 cells with the learned potential PET-MAD, 64 runs (161 atoms): 2,412 to 5,776 s each on 4 vCPUs (AMD EPYC, Intel Xeon).", "r²SCAN relaxation, 127 runs (161 atoms): 145 to 1,361 s each on 16 vCPUs (AMD EPYC, Intel Xeon).", "HSE06 single point, 4 runs (161 atoms): 415 to 1,049 s each on 16 vCPUs (AMD EPYC, Intel Xeon)."]}